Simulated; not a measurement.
{"formula": "NaLiMoBr6", "space_group": "P-31c", "property": "magnetic ground state among collinear orders", "method": {"name": "r²SCAN+U+rVV10 (U = 2.7 eV on Mo)", "program": "dft", "known_error": "On oxides and halides with a U in our tests, it told rightly whether a magnet has a net moment or is an antiferromagnet in 158 of 184, missed measured ordered moments by 0.3 μB on average, and gave an order to 10 of 11 that really have none. Its competing phases and elements may have used any of our builds. Put on one zero, their energies agreed within 0.13 meV per atom in nine of ten, but about one magnetic run in fifty ended in another state."}, "notes": ["The moments are spins alone, and a site's is that within a sphere whose radius is about 0.4 of its atom's shortest bond. That holds only a third to three quarters of a 4d or 5d ion's spin."], "caution": "Some of these results are doubtful; see the notes after them.", "structure": {"cell": {"a": 6.742, "c": 12.439}, "sites": [["Na", "2b", 0, 0, 0], ["Li", "2c", "1/3", "2/3", 0.25], ["Mo", "2d", "2/3", "1/3", 0.25], ["Br", "12i", 0.015, 0.3639, 0.6318]], "relaxed_in": "r²SCAN+U+rVV10 (U = 2.7 eV on Mo)", "starting_structure": "a calculated one from the Alexandria database"}, "values": {"magnetic_order": "ferromagnetic", "kind_of_order_is_decided_in_this_method": true, "net_moment_μB_per_formula_unit": 2.0, "magnetisation_T": 0.095, "site_moments_μB": {"Mo": 1.69}, "list_of_orders": [{"order": "parallel spins", "energy_meV_per_magnetic_atom": 0}, {"order": "spins opposed in none of the Mo–Mo pairs at 6.74 Å and half at 7.34 Å", "energy_meV_per_magnetic_atom": 3.9}, {"order": "spins opposed in 2/3 of the Mo–Mo pairs at 6.74 Å and 1/3 at 7.34 Å", "energy_meV_per_magnetic_atom": 5.3}, {"order": "spins opposed in 2/3 of the Mo–Mo pairs at 6.74 Å and half at 7.34 Å", "energy_meV_per_magnetic_atom": 6.5}]}, "ground_state": {"method": "r²SCAN+U+rVV10", "program": "dft", "energy_above_hull_meV_per_atom": 56}, "notes_on_the_results": {"notes": ["By their coarse meshes of k-points, the list's energies can be several meV off.", "This is the lowest state found from seven collinear starts. The list's distances and energies, per Mo, are from rougher runs with fewer k-points, on the structure relaxed from parallel spins. With the full k-points, and relaxed only where that promised a gain, the best other state lies 3.9 meV per Mo higher. The list leaves out further states, from +7.5 up.", "The electrons with a U may settle in several states, and this is the lowest that a search found in this cell.", "The gap in r²SCAN+U+rVV10 may be too narrow, but a U on Mo or W can also open a gap in a crystal that is really a metal."]}}